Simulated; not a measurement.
{"material": "amorphous Si₈₄B₁₆ oxynitride with 83% N", "nominal_atomic_percent": {"B": 6.79, "N": 47.78, "O": 9.79, "Si": 35.64}, "how_its_cells_were_made": "The learned potential PET-MAD-S 1.6 cooled 6 melts of about 99 atoms (starting temperature 3800 to 4300 K) at 110 to 120 K/ps, with its pressure corrected to DFT's, to 45% of their starting temperature, and then to 300 K in a few ps. VASP, in r²SCAN+rVV10 without spin, then relaxed each glass's atoms and volume at 0 K. Springs kept the hot anions from pairing. So fast a quench leaves more disorder than a real glass has, and the composition may really crystallise or unmix.", "cell": "Number 4 of 6. One cell's values scatter about the glass's.", "atoms_in_the_cell": {"B": 7, "N": 47, "O": 10, "Si": 35}, "structure": {"method": "A learned potential's quench, last relaxed in r²SCAN+rVV10 by our DFT code.", "cubic_cell_side_angstrom": 10.272, "positions_angstrom": {"B": [[9.74, 5.46, 1.67], [1.42, 2.12, 9.86], [9.45, 4.88, 6.91], [5.23, 6.52, 1.8], [2.85, 7.09, 5.55], [1.62, 7.58, 9.65], [6.71, 9.62, 3.89]], "N": [[4.37, 6.59, 0.61], [2.31, 2.45, 0.7], [4.71, 9.04, 1.24], [5.57, 5.19, 7.42], [4.79, 6.96, 3.1], [3.96, 9.75, 3.75], [4.12, 3.92, 5.93], [6.48, 0.56, 10.13], [2.17, 7.78, 2.61], [7.58, 5.53, 9.37], [8.75, 0.02, 9.06], [3.77, 0.88, 9.56], [4.9, 2.61, 8.45], [4.15, 6.96, 6.16], [7.75, 8.24, 10.19], [10.26, 5.11, 5.77], [9.37, 8.96, 5.42], [7.04, 7.47, 6.94], [2.92, 2.19, 3.49], [0.31, 8.28, 9.54], [8.08, 4.84, 6.72], [2.31, 0.0, 1.74], [6.56, 2.82, 6.14], [1.76, 3.1, 8.8], [8.47, 3.87, 3.91], [0.22, 5.61, 2.95], [6.63, 6.25, 1.85], [6.68, 8.29, 4.37], [9.84, 9.26, 1.86], [6.35, 0.39, 4.88], [2.59, 4.89, 2.05], [6.48, 0.39, 7.71], [1.83, 6.06, 9.77], [2.37, 5.92, 4.75], [1.7, 3.05, 5.48], [0.57, 2.74, 2.86], [8.91, 1.18, 3.62], [9.22, 6.61, 1.03], [2.72, 8.52, 9.75], [0.86, 0.37, 4.8], [6.1, 5.27, 4.65], [1.05, 0.73, 9.69], [5.46, 8.4, 8.81], [8.3, 6.56, 4.37], [9.3, 4.18, 1.11], [8.64, 1.61, 1.26], [7.04, 9.9, 2.48]], "O": [[4.59, 9.32, 6.48], [3.93, 4.22, 10.04], [2.06, 5.24, 7.28], [3.9, 1.29, 5.75], [8.21, 2.82, 9.21], [0.79, 9.72, 7.37], [1.99, 8.17, 5.67], [8.67, 1.16, 6.26], [4.88, 1.31, 1.95], [9.95, 4.73, 8.36]], "Si": [[3.53, 0.78, 2.68], [7.1, 9.39, 9.02], [0.8, 9.22, 5.85], [7.58, 6.6, 0.48], [1.4, 4.76, 8.66], [6.59, 6.65, 3.63], [4.87, 5.46, 5.82], [7.99, 7.84, 5.43], [8.13, 1.36, 9.95], [8.7, 4.28, 9.73], [3.35, 2.68, 5.18], [9.13, 2.8, 2.54], [8.63, 0.23, 2.28], [3.93, 8.35, 2.71], [3.47, 2.73, 9.53], [9.41, 5.32, 4.24], [0.11, 9.88, 8.82], [9.4, 8.19, 0.5], [4.38, 8.11, 10.1], [1.64, 4.75, 5.79], [2.06, 3.23, 2.13], [7.03, 1.19, 6.28], [5.29, 8.0, 7.11], [5.31, 1.02, 8.81], [2.52, 10.22, 10.23], [4.72, 10.25, 5.21], [1.86, 6.08, 3.11], [3.16, 5.43, 0.49], [5.34, 3.52, 7.15], [5.82, 0.07, 1.4], [9.34, 0.4, 5.0], [7.31, 4.11, 5.21], [7.09, 5.83, 7.71], [1.21, 9.14, 2.3], [1.21, 1.97, 4.23]]}}, "density": {"method": "The volume that VASP's r²SCAN+rVV10 gave after the learned potential's quench.", "known_error": "It was 4% from the measured density (root mean square) in 45 oxide glasses and dense films.", "g_per_cm3": 2.88}, "thermal_conductivity": {"method": "Calculated by the harmonic theory of Allen and Feldman, in r²SCAN+rVV10 without spin, by our plane-wave PAW DFT code. That relaxed the cell's atoms again at its volume, to 0.003 eV/Å, and found its force constants by perturbation theory, at 500 eV and Γ. They were interpolated to 4×4×4 wavevectors, with the long-ranged forces of the Born charges. A mode's diffusivity sums its couplings to the others by the heat flux, and we gave that sum's delta function a Gaussian's standard deviation of 1.9 meV, which is four spacings of the lower half of the modes. The modes have Bose–Einstein statistics, and the structure is frozen at every temperature. Anharmonicity, the long free paths of sound waves, any electrons' heat and a film's interfaces are left out.", "known_error": "It usually reads low, and it failed its check on films. For about 55 bulk oxide glasses at room temperature, it gave a median 0.8 of the measured value, and 0.65 to 1.1 for eight in ten. About a quarter of those were measured as diffusivities, which we multiplied by our own heat capacities. For 19 oxide and nitride films the median was 0.8 too, but that range was 0.5 to 1.6, and it predicted the changes between one laboratory's films no better than assuming none. In–Zn and In–Ga–Zn oxides read 0.45 to 0.75, and no oxide of Hf or Zr could be checked. Other temperatures are nearly unchecked, and the cold values can be much lower still, as Si₃N₄'s was at 100 K.", "cautions": ["Some of these results are doubtful; see the notes after them."], "at_300_k_w_per_m_k": 1.31, "along_x_y_and_z_at_300_k_w_per_m_k": [1.31, 1.4, 1.22], "by_temperature_w_per_m_k": {"100 K": 0.469, "150 K": 0.769, "200 K": 1.0, "250 K": 1.18, "300 K": 1.31, "400 K": 1.49, "500 K": 1.6, "600 K": 1.67}, "notes_on_the_results": {"cautions": ["In this cell, halving or doubling the Gaussian changes the value at 100 K by 16%."]}}, "dielectric_response": {"method": "Perturbation theory in r²SCAN+rVV10 by our DFT code, on a shifted 2×2×2 mesh, with the ions' part from the harmonic modes at Γ. One soft mode can dominate that part in a cell.", "known_error": "These weren't themselves checked against measurements. In 356 oxide cells both constants were a median 2% above those of a method in VASP, whose static constant erred by about 25% against measured oxides. That one was 1.6 to 1.8 times too high for five of nine films with much La or Zr, and only 0.4 to 0.6 of the four highest measured constants, those of Nb₂O₅, SrTa₂O₆, LaLuO₃ and a bismuth borate.", "electronic_dielectric_constant": 3.84, "static_dielectric_constant": 8.02, "mean_born_charges_e": {"B": 2.12, "N": -2.38, "O": -2.0, "Si": 3.34}}, "run_times": ["r²SCAN+rVV10 relaxation, perturbation theory with a field and Allen–Feldman sums in our DFT code (99 atoms): 357 s on 16 vCPUs (AMD EPYC)."]}